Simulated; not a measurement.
{"formula": "Nb4AlC3", "space_group": "P6_3/mmc", "property": "the elastic constants, and the bulk, shear and Young's moduli", "method": {"name": "small strains, starting from the crystal as relaxed in r²SCAN", "program": "VASP 6.6.1", "run_in": "r²SCAN", "as_run": ["VASP strained the relaxed crystal, in r²SCAN."], "in_general": "The cell is strained slightly along each independent direction, its atoms are relaxed, and the elastic constants are read from the stresses, in the ground state's own method and magnetic order. The moduli are Hill's means for a dense polycrystal at 0 K. They say how a perfect crystal gives at first, and nothing of when it yields or breaks. Our DFT code, VASP or ABINIT gives the forces and stresses, and our own scripts fit the constants to them. Outside our DFT code they also relax the atoms, and they correct VASP's stress for its cutoff."}, "notes": ["VASP strained the relaxed crystal, in r²SCAN."], "caution": "Some of these results are doubtful; see the notes after them.", "values": {"bulk_modulus_in_GPa": 226, "shear_modulus_in_GPa": 154, "Young's_modulus_in_GPa": 376}, "structure": {"cell": {"a": 3.141, "c": 24.3}, "sites": [["Nb", "4e", 0, 0, 0.157], ["Nb", "4f", "1/3", "2/3", 0.0551], ["Al", "2c", "1/3", "2/3", 0.25], ["C", "2a", 0, 0, 0], ["C", "4f", "1/3", "2/3", 0.6083]], "relaxed_in": "r²SCAN", "starting_structure": "a calculated one from the Materials Project"}, "notes_on_the_results": {"notes": ["Elastic constants in GPa (atoms relaxed under strains of about 2%, x along a and y in the plane of a and b): C₁₁ = 442, C₁₂ = 129, C₁₃ = 135, C₃₃ = 361, C₄₄ = 167.", "A polycrystal, by Hill's mean: bulk modulus 226 GPa, shear modulus 154 GPa, Young's modulus 376 GPa, Poisson's ratio 0.22.", "A strain moves atoms by up to 0.06 Å, so a constant may depend on the strain's size."]}, "run_times": {"this_calculation": ["The learned potential PET-OMat, finite-difference Hessian to precondition DFT's relaxation, 5 runs (16 atoms): 10 to 11 s each on 4 vCPUs (AMD EPYC), summing to 52 s.", "VASP, r²SCAN relaxation in a fixed cell for the elastic constants, 3 runs (16 atoms, 972 k-points): from 18 min (2 steps) to 27 min (4 steps) on 16 vCPUs (AMD EPYC), summing to 67 min.", "VASP, r²SCAN relaxation in a fixed cell for the elastic constants, 2 runs (16 atoms, 972 k-points, 4 steps): 65 to 84 min each on 32 vCPUs.", "VASP, r²SCAN single point for the elastic constants (16 atoms, 972 k-points): 9.2 min on 16 vCPUs (AMD EPYC).", "Together these used 100 vCPU-hours."]}}